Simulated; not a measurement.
{"formula": "MgTa2O6", "space_group": "P4_2/mnm", "property": "core-level binding energy in X-ray photoemission", "of": {"line": "Mg 2p3/2"}, "method": {"name": "HSE06 without the valence electrons' spin–orbit coupling, with a core electron taken out of one atom in a supercell of 72 atoms, and the valence electrons relaxed (ΔSCF)", "program": "dft", "known_error": "In our tests without moments, this calculation in HSE06 missed 25 measured lines of B to Ti by 0.45 eV on average, mostly on the low side."}, "notes": ["The hole leaves the supercell charged. The DFT code adds 0.47 eV for its periodic images, with the electrons' permittivity of 4.5 to 5.0 that it gives in r²SCAN.", "Counted from the valence band's top, an energy tells as much of that top as of the atom's charge, and a spectrum that is counted from the Fermi level would lie higher.", "The energies are the calculation's own, with no measured line to set their scale. In the supercell, the DFT code's search for a lower state of the electrons was off. Satellites, vibrations and surfaces are left out.", "The remaining notes are on the crystal's structure and ground state.", "A real form can lie above another if it is made at high pressure or temperature. DFT can also misrank two forms, as r²SCAN puts rutile above anatase, and hcp Co above bcc.", "In a wide-gap oxide of Ti, V, Nb, Ta, Mo or W, the gap in r²SCAN is typically 0 to 15% below the measured edge of absorption, by our tests."], "values": {"binding_energy_from_the_valence_band_top_eV": 47.1, "counted_from": "the valence band's top"}, "structure": {"cell": {"a": 4.724, "c": 9.191}, "sites": [["Mg", "2a", 0, 0, 0], ["Ta", "4e", 0, 0, 0.3322], ["O", "4f", 0.3106, 0.3106, 0], ["O", "8j", 0.2977, 0.2977, 0.3244]], "relaxed_in": "r²SCAN", "starting_structure": "a measured one from the Crystallography Open Database"}, "ground_state": {"method": "r²SCAN", "program": "dft", "energy_above_hull_meV_per_atom": 6, "magnetic_order": "none"}, "notes_on_the_results": {"notes": ["The same calculation in plain r²SCAN gives 49.16 eV. Part of that difference is the core's own, and alike in all of the element's crystals.", "The remaining notes are on the crystal's structure and ground state.", "The crystal lies 6 meV per atom above another structure of this formula, one built by analogy with a form of CdTa₂O₆, in space group Pbcn."]}, "run_times": {"this_property": ["HSE06 single point (18 atoms, 36 k-points): 26 s on 16 vCPUs (AMD EPYC).", "r²SCAN DFPT permittivity and Born charges with their ground state (18 atoms, 75 k-points, 144-point k-mesh for the field's response in a reduced basis): 88 s on 16 vCPUs (AMD EPYC).", "pydefect, image-charge correction: 1 s on 4 vCPUs (Intel Xeon).", "HSE06 ΔSCF core-level binding energy from a ground state and a spin-polarised core-hole run (72 atoms, 9 k-points): 11 min on 16 vCPUs (AMD EPYC).", "r²SCAN single point (18 atoms, 36 k-points): 3 s on 4 vCPUs (AMD EPYC).", "r²SCAN ΔSCF core-level binding energy from a ground state and a spin-polarised core-hole run (72 atoms, 9 k-points): 26 s on 16 vCPUs (AMD EPYC).", "Together these used 3.5 vCPU-hours."]}}